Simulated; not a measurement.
{"formula": "La8P3OS4", "space_group": "R-3m", "property": "orbital make-up of the electronic states", "method": {"name": "r²SCAN+rVV10, with Löwdin's projections of the states", "program": "our DFT code", "known_error": "In our tests on 61 crystals, our DFT code and VASP agreed within 0.05 eV on a centre and 1 point on a share nine times in ten, but another choice of orbitals often changes a share by 10 to 60% of itself, and typically moves a centre by 0.1 eV, or by 0.3 for an early metal's d and 0.7 for a metal's p."}, "notes": ["Our DFT code projects the states on free atoms' orbitals, made orthogonal by Löwdin's method, and our own script averages over energy, so counts and shares are approximate.", "A shell's centre is the mean energy of the middle 80% of its filled states, over all its element's atoms, and its marks are the means around their 10% and 90% points. Its count includes its share of the bonds, so a formally empty shell has one too.", "What a shell has below the lowest energy that is counted, as in the 2s bands of N, O and F, is left out, so its count can be short.", "Energies are from the Fermi level, and states are counted down to −12 eV. A shell may have gaps between its marks, so its centre is a mean and needn't be a level. Weight in a distant band can pull a mark far out, and the centre too.", "Densities of states are of both spins, and are converged to about 5%, except beside narrow peaks and in dips. Those at the Fermi level are averaged over about 0.1 eV, so beside a steep edge they take in its tail.", "The rest of the states lies in shells that aren't named, such as most elements' outer s, or in no orbital, as between the atoms. Most metals' empty p shells aren't projected on, so their neighbours' counts and shares take in part of that weight.", "The d shell of La is wide enough to take in part of the neighbours' states, so its weight in the filled states and at the Fermi level can be too high.", "The f shell of La is empty in the free atom, so its count is mixed in from other states, and its weight in the filled states and at the Fermi level depends much on the projection."], "values": {"filled_shells": {"La 5d": {"electrons_per_atom": 1.9, "centre_eV": -3.01, "lower_mark_eV": -6.3, "upper_mark_eV": -0.4}, "La 4f": {"electrons_per_atom": 0.2, "centre_eV": -2.49, "lower_mark_eV": -5.0, "upper_mark_eV": -0.2}, "P 3p": {"electrons_per_atom": 3.7, "centre_eV": -2.66, "lower_mark_eV": -3.5, "upper_mark_eV": -2.3}, "O 2p": {"electrons_per_atom": 4.9, "centre_eV": -4.4, "lower_mark_eV": -4.9, "upper_mark_eV": -3.8}, "S 3p": {"electrons_per_atom": 4.5, "centre_eV": -4.44, "lower_mark_eV": -5.0, "upper_mark_eV": -3.3}}, "states_at_the_fermi_level_per_eV_per_atom": 0.37, "mean_states_per_eV_per_atom_in_ranges_from_the_fermi_level": {"−1.5 to 0 eV": 0.21, "−0.3 to 0 eV": 0.35, "0 to 0.3 eV": 0.45, "0 to 1.5 eV": 0.68}, "shares_at_the_fermi_level_percent": {"La 5d": 74, "La 4f": 14, "S 3p": 4, "P 3p": 3, "O 2p": 1, "the rest": 5}, "states_at_the_fermi_level_per_eV_per_atom_of_its_element": {"La 5d": 0.55, "La 4f": 0.1, "P 3p": 0.07, "O 2p": 0.037, "S 3p": 0.055}}, "structure": {"cell": {"a": 8.263, "c": 20.391}, "sites": [["La", "6c", 0, 0, 0.249], ["La", "18h", 0.1602, 0.8398, 0.5786], ["P", "9d", 0.5, 0, 0.5], ["O", "3b", 0, 0, 0.5], ["S", "3a", 0, 0, 0], ["S", "9e", 0.5, 0, 0]], "relaxed_in": "r²SCAN+rVV10", "starting_structure": "a calculated one from the Alexandria database"}, "ground_state": {"method": "r²SCAN+rVV10", "program": "our DFT code", "energy_above_hull_meV_per_atom": 65, "magnetic_order": "none"}, "notes_on_the_results": {"notes": ["Within 1.5 eV of the Fermi level the density of states, per eV and atom and averaged over about 0.1 eV, is highest (1.20) at the upper end of that range. Within 1.5 eV of the Fermi level it is lowest (0.012) at the lower end of that range."]}, "run_times": {"this_property": ["Our DFT code, r²SCAN+rVV10 single point with density of states (16 atoms, 6×6×6 k-mesh, 10×10×10 k-mesh for the density of states): 30 s on 16 vCPUs (AMD EPYC)."]}}